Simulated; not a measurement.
{"formula": "MoNi2Rh6", "space_group": "C2/m", "property": "relaxed structure and formation energy", "method": {"name": "r²SCAN", "program": "dft", "known_error": "On magnetic metals in our tests, it missed measured formation enthalpies by 0.08 eV per atom and volumes by 2% on average. Its competing phases and elements may have used any of our builds. Put on one zero, their energies agreed within 0.13 meV per atom in nine of ten, but about one magnetic run in fifty ended in another state."}, "notes": ["A learned potential took the relaxation's first steps, and DFT finished it. No distortion of lower symmetry was looked for, except any that an order of spins or orbitals brings, so the crystal may be unstable against one.", "The hull is built from a list of measured and predicted phases of these elements, in the same method. Most of those were relaxed by a learned potential and then loosely by DFT, which in a few left the potential's cell as it was.", "In our tests the cohesive energies of 22 transition metals missed by 0.4 eV per atom on average, and a compound carries its elements' errors in proportion.", "The states at the Fermi level are averaged over about 0.1 eV.", "A label such as Rh1 counts that element's sites, in the structure's order.", "The formation energy is relative to bcc Mo, ferromagnetic fcc Ni and fcc Rh.", "Our list of phases has no other structure of this formula, so none was compared."], "caution": "Some of these results are doubtful; see the notes after them.", "values": {"formation_energy_eV_per_atom": -0.078, "energy_above_hull_meV_per_atom": 51, "cohesive_energy_eV_per_atom": 5.36, "band_gap_eV": 0.0, "states_at_fermi_level_per_eV_per_atom": 1.02, "unenhanced_sommerfeld_coefficient_mJ_per_K2_per_mol_of_atoms": 2.41, "density_g_per_cm3": 11.58, "volume_Å3_per_atom": 13.23, "magnetic_order": "ferromagnetic", "kind_of_order_is_decided_in_this_method": false, "net_moment_μB_per_formula_unit": 1.41, "dimensions_of_bonding": 3, "is_polar": false, "nearest_neighbours_Å": {"Mo–Rh": 2.59, "Ni–Rh": 2.61, "Rh–Rh": 2.63}, "neighbours": {"Mo": "8 Rh (2 at 2.59, 4 at 2.64 and 2 at 2.68 Å) and 4 Ni at 2.66 Å [cuboctahedron]", "Ni": "10 Rh at 2.61 to 2.69 Å and 2 Mo at 2.66 Å [cuboctahedron]", "Rh1": "1 Mo at 2.59 Å, 3 Ni (2 at 2.61 and 1 at 2.69 Å) and 8 Rh at 2.64 to 2.75 Å [cuboctahedron]", "Rh2": "9 Rh at 2.63 to 2.70 Å and 3 Ni (1 at 2.64 and 2 at 2.69 Å) [cuboctahedron]", "Rh3": "4 Ni (1 at 2.63, 1 at 2.64 and 2 at 2.65 Å), 3 Mo (2 at 2.64 and 1 at 2.68 Å) and 5 Rh (2 at 2.65, 1 at 2.66 and 2 at 2.69 Å) [cuboctahedron]"}, "shortest_distances_of_other_pairs_Å": {"Ni–Ni": 3.76, "Mo–Mo": 3.77}, "lowest_mixture_of_other_formulas": [{"formula": "MoRh8", "space_group": "I4/mmm", "share_of_atoms": 0.6, "formation_energy_eV_per_atom": -0.137, "structure_is_from": "OQMD"}, {"formula": "Ni", "share_of_atoms": 0.222}, {"formula": "MoRh3", "space_group": "P6_3/mmc", "share_of_atoms": 0.178, "formation_energy_eV_per_atom": -0.262, "structure_is_from": "the Materials Project"}], "energy_above_that_mixture_meV_per_atom": 51}, "structure": {"cell": {"a": 8.355, "b": 3.769, "c": 7.935, "beta": 107.6}, "sites": [["Mo", "2a", 0, 0, 0], ["Ni", "4i", 0.3336, 0, 0.7791], ["Rh", "4i", 0.0041, 0, 0.3278], ["Rh", "4i", 0.3347, 0, 0.4473], ["Rh", "4i", 0.336, 0, 0.1121]], "relaxed_in": "r²SCAN", "before_relaxation": {"source": "a calculated one from the Alexandria database", "space_group": "C2/m", "cell": {"a": 8.469, "b": 3.804, "c": 8.035, "beta": 107.76}, "sites": [["Mo", "2a", 0, 0, 0], ["Ni", "4i", 0.3345, 0, 0.7803], ["Rh", "4i", 0.004, 0, 0.3279], ["Rh", "4i", 0.3344, 0, 0.4467], ["Rh", "4i", 0.3353, 0, 0.1122]]}}, "notes_on_the_results": {"notes": ["The magnetic order is undecided, since the lowest states are too close to rank with confidence. DFT often gives a metal weak moments that the real one lacks, so this one's may not be real."]}, "run_times": {"relaxation_and_ground_state": ["The learned potential PET-OMat, first guess at the structure, which DFT may not use (9 atoms): 11 s on 4 vCPUs (AMD EPYC).", "r²SCAN single point, 2 runs (9 atoms): 13 s (72 k-points, spin-polarised) and 14 s (288 k-points, light settings) on 4 vCPUs (AMD EPYC).", "r²SCAN single point, 20 runs (spin-polarised): from 8 s (9 atoms, 320 k-points, light settings) to 57 s (18 atoms, 432 k-points) on 16 vCPUs (AMD EPYC), summing to 7.4 min.", "r²SCAN relaxation (9 atoms, 320 k-points, spin-polarised, 5 steps): 22 s on 16 vCPUs (AMD EPYC).", "r²SCAN single point, 12 runs (spin-polarised, light settings): from 62 s to 2.3 min (both of those: 18 atoms, 144 k-points) on 16 vCPUs (AMD EPYC), summing to 20 min.", "r²SCAN single point with band energies (9 atoms, 864 k-points, bands at 546 k-points, spin-polarised): 47 s on 16 vCPUs (AMD EPYC).", "Together these used 7.7 vCPU-hours."]}}